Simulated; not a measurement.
{"formula": "CsLiTcI6", "space_group": "P312", "property": "a calculation that gave no result", "of": {"calculation": "magnetocrystalline anisotropy", "settings": {"functional": "r2SCAN", "self-consistent": false}}, "method": {"name": "magnetocrystalline anisotropy, for the crystal as relaxed in r²SCAN+rVV10", "program": "dft"}, "notes": ["The remaining notes are on the crystal's structure and ground state.", "Without a U, the gap in r²SCAN+rVV10 of a compound with moments on an open d shell can be several times too narrow.", "With spin–orbit coupling a gap in r²SCAN+rVV10 is usually too narrow, so it needn't be nearer the real one than the gap without.", "r²SCAN+rVV10 can choose the wrong magnetic order, or give one to a crystal that really has none."], "structure": {"cell": {"a": 7.273, "c": 8.622}, "sites": [["Cs", "1a", 0, 0, 0], ["Li", "1d", "1/3", "2/3", 0.5], ["Tc", "1f", "2/3", "1/3", 0.5], ["I", "6l", 0.3688, 0.0178, 0.6842]], "relaxed_in": "r²SCAN+rVV10", "starting_structure": "a calculated one from the Alexandria database"}, "ground_state": {"method": "r²SCAN+rVV10", "program": "dft", "energy_above_hull_meV_per_atom": 91, "magnetic_order": "antiferromagnetic"}, "notes_on_the_results": {"notes": ["The anisotropy is not settled, since spin–orbit coupling cants the spins or mixes the levels too strongly for second variation to hold. Second variation gives K = 0.0107 MJ/m³, which isn't given as a value. Spin–orbit coupling is added to the collinear state by second variation. In r²SCAN the spin moments within atomic spheres are Tc ±2.32 μB. Without spin–orbit coupling, and on a rough k-mesh, the gap is about 1.4 eV. The finest k-mesh has 96 points, with 411 empty bands and a smearing of 0.05 eV."]}, "run_times": {"this_calculation": ["r²SCAN single point with force-theorem magnetic anisotropy, 2 runs (18 atoms, 12 k-points, spin-polarised): 4.3 min and 22 min (96-point k-mesh for the non-self-consistent bands) on 16 vCPUs (Intel Xeon).", "pymatgen, Ewald sums of magnetic dipoles: 1 s on 4 vCPUs (AMD EPYC).", "Together these used 6.9 vCPU-hours."]}}